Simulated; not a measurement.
{"formula": "Sr5Ga2F16", "space_group": "Ccce", "property": "band gap under pressure", "method": {"name": "r²SCAN, from cells of slightly less and more volume with the shape and atoms relaxed, at 0 K", "program": "dft", "known_error": "In our tests of r²SCAN on nine mostly stiff crystals without moments, the gap's dE/d ln V was on average 1.0 eV from the measured one and its dE/dP 7 meV per GPa, though a soft crystal's error per GPa can be many times that."}, "notes": ["The remaining notes are on the crystal's structure and ground state.", "The gap of a halide in r²SCAN is typically 25 to 35% too narrow, by our tests."], "caution": "Some of these results are doubtful; see the notes after them.", "structure": {"origin_choice": 2, "cell": {"a": 7.525, "b": 12.625, "c": 14.233}, "sites": [["Sr", "4a", 0, 0.25, 0.25], ["Sr", "8g", 0, 0.25, 0.5335], ["Sr", "8h", 0.25, 0, 0.118], ["Ga", "8h", 0.25, 0, 0.3678], ["F", "16i", 0.0428, 0.0871, 0.8694], ["F", "16i", 0.1405, 0.0816, 0.4625], ["F", "16i", 0.167, 0.0872, 0.2715], ["F", "16i", 0.1894, 0.198, 0.1011]], "relaxed_in": "r²SCAN", "starting_structure": "a guess, made by putting other elements into another crystal's structure, and relaxing or resizing it with learned potentials"}, "values": {"gap_slope_with_pressure_meV_per_GPa": 71.1, "gap_slope_with_log_volume_eV": -4.44, "least_direct_gap_slope_with_log_volume_eV": -4.44, "hydrostatic_bulk_modulus_GPa": 62.4}, "ground_state": {"method": "r²SCAN", "program": "dft", "energy_above_hull_meV_per_atom": 4, "band_gap_eV": 7.35, "magnetic_order": "none"}, "notes_on_the_results": {"notes": ["With 2% less and more volume (steps of 0.02 in ln V), and the shape and atoms relaxed, the pressure changes by +1.31 and −1.19 GPa, which is a bulk modulus of 62.4 GPa. Each 1% of volume changes a by 0.46%, b by 0.15% and c by 0.39%.", "The r²SCAN gap changes by +89 meV when squeezed and by −88 meV when stretched, so dE/d ln V is −4.44 eV and dE/dP is 71.1 meV per GPa.", "The gap stays direct, so the least direct gap has nearly the same slope.", "Its elastic constants didn't settle whether the structure is mechanically stable, and these results are for it with its symmetry kept."]}, "run_times": {"this_property": ["r²SCAN relaxation in a fixed cell, 6 runs (46 atoms, 75 k-points): from 41 s (3 steps) to 2.6 min (5 steps) on 16 vCPUs, summing to 7.3 min.", "r²SCAN single point with band energies, 3 runs (46 atoms, 18 k-points, bands at 12 k-points): 16 to 20 s each on 16 vCPUs, summing to 53 s.", "Together these used 2.2 vCPU-hours."]}}